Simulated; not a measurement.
{"formula": "Y2Cu6Ga", "space_group": "P-3m1", "property": "optical response and colour of a metal", "method": {"name": "r²SCAN", "program": "dft", "known_error": "In our tests on 21 metals, its reflectance near 633 nm missed the measured one by 4 percentage points in the median, but by 19 to 28 in copper, TiN and AuAl₂, and in an earlier test by 38 in VN."}, "notes": ["The spectrum is that of independent particles, without local fields or spin–orbit coupling. The free electrons' damping isn't calculated, but taken as 0.1 eV. The transitions between bands are smeared by 0.1 eV, and their lifetimes, which would smooth peaks and dips, are left out.", "A reflectance is a flat surface's at normal incidence, and the colour is that of its mirror reflection in daylight. They and ε are means over polarisations. The film is free-standing and has that mean ε, and the sunlight is AM1.5G. The sphere is far smaller than the wavelength, and a value for a range is a mean over photon energy.", "r²SCAN puts the filled d bands of Cu too high, so any transitions from them begin too low, in a true metal by some tenths of an eV.", "The lowest plasmon is taken as the first energy at which ε₁ rises through zero with an ε₂ under 2, or under 5 if that zero is sharp. The strongest peak of energy loss can lie far higher. Over 8 eV ε₁ often grazes zero, so the plasmon can be many eV wide, and another zero could have counted. Its energy hasn't been tested against measurement."], "structure": {"cell": {"a": 5.387, "c": 5.653}, "sites": [["Y", "2d", "1/3", "2/3", 0.1572], ["Cu", "6i", 0.1788, 0.8212, 0.6586], ["Ga", "1a", 0, 0, 0]], "relaxed_in": "r²SCAN", "starting_structure": "a calculated one from the Alexandria database"}, "values": {"unscreened_plasma_energy_of_free_electrons_eV": 4.34, "least_unscreened_plasma_energy_over_polarisations_eV": 4.15, "polarisation_of_plasmon_and_onset": "along c", "lowest_plasmon_eV": 13.56, "interband_onset_eV": null, "reflectance_percent": {"450 nm": 53, "550 nm": 66, "633 nm": 73, "650 nm": 74}, "permittivity_at_633_nm": {"ε1": -14, "ε2": 14}, "interband_ε2": {"0.5 eV": 89, "0.75 eV": 66, "1 eV": 46, "1.25 eV": 42, "1.5 eV": 30, "2 eV": 13, "3 eV": 7.6, "5 eV": 5.9}, "plasmonic_quality_−ε1/ε2_at_633_nm": 1.0, "colour_CIELAB": {"L*": 85, "a*": 0, "b*": 11, "C*": 11}, "sunlight_absorbed_by_an_opaque_piece_percent": 31, "daylight_through_a_10_nm_film_percent": 32, "width_of_hyperbolic_range_eV": 0.0, "absorption_of_a_small_sphere_in_water_um2_per_um3": {"400 to 700 nm": 25, "700 to 1350 nm": 3.4}, "mean_interband_ε2_from_800_to_2500_nm": 52}, "ground_state": {"method": "r²SCAN", "program": "dft", "energy_above_hull_meV_per_atom": 70, "magnetic_order": "none"}, "notes_on_the_results": {"notes": ["The free electrons' plasma energy is 4.34 eV (4.1 across c and 4.7 along c). The plasmon is given for light polarised along c, where the crystal conducts best. That polarisation's ε₁ first rises through zero at 3.13 eV, but with an ε₂ of 5.0 that is too damped to count as a plasmon. With such a loss a zero counts only if its width is under a fifth of its energy, and this one's width is 0.87 eV. The lowest zero that is sharp, or has little loss, is the plasmon at 13.56 eV.", "For light polarised along c, the ε₂ of the transitions between bands is already over 1 at 0.3 eV, the lowest energy that is looked at, so no onset is given. A clear window, in which it stays under 1 just above the plasmon, is looked for only where the plasmon lies under 5 eV.", "At 633 nm, depending on the polarisation, it reflects 70% across c and 79% along c, a contrast of 9 points.", "The absorption of a small sphere of it in water has no strong, clear peak between 0.5 and 5 eV, but rises to 87 μm² per μm³ by 5 eV. The sphere's plasmon needs ε₁ near −3.5 and a small ε₂.", "From 3.13 eV to 4.21 eV, ε₁ is negative for one polarisation and positive for another. But to count as hyperbolic it has to be larger in size than ε₂ in both, and no such range is 0.05 eV wide. Within that stretch it comes nearest at 3.30 eV, where ε is −2.6 + 8.5i across c and 1.9 + 6.1i along c."]}, "run_times": {"this_property": ["r²SCAN single point with independent-particle optics (9 atoms, 486 k-points, 130 bands, k·p interpolation between the k-points): 86 s on 4 vCPUs (AMD EPYC)."]}}